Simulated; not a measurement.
{"material": "amorphous SiO₂/largely crystalline HfO₂ with an oxide layer of P, at 10.9×10¹⁴ cations/cm²", "family": "thinner and thicker dipole layers between amorphous silica and largely crystalline hafnia", "design": {"dopant": "P", "codopant": null, "share": 50, "cations": 12}, "added_cations_1e14_per_cm2": {"P": 10.88}, "method": "Learned potentials made this structure. NEP89 quenched the two films, and PET-MAD relaxed them, and then, with every mass set to 25 u, melted the middle of the stack at 5000 K, held it at 3200 K for 4.5 ps, cooled it to 1400 K in 9 ps and then to 100 K, and relaxed it. r²SCAN at 500 eV (PAW, Γ point, dipole correction) then relaxed it for up to 12 steps, towards 0.12 eV/Å. Atoms tagged 0 stayed where the potentials put them, and those tagged 2 moved as one body. The undoped stacks' and crystalline oxides' values were calculated beforehand in the DFT code, with the same PAW files. A threshold shift is the vacuum step of a blank, which is the same stack with a layer of HfO₂, less this stack's. In trials with P alone, at eight cations a cell, no chain of bonds joined the silica to the hafnia in 3 of 16 cells. The shift of such a cell is that of two separate faces with the oxide between them, and not of a bonded gate stack. The blank's layer has as many cations as this one. What HSE06 adds to the blank is taken from a blank with eight. No cell was tested for whether bonds still join the silica to the hafnia.", "check_against_measurements": "At this dose the method failed its check. With La, Al and Y, mean shifts from the blank were 0.37 V off, where predicting no shift gives 0.29, though the three came out in the measured order. From the stack with no layer, which wasn't the check's zero, they were 0.20 V off. The measured values were interpolated or scaled from other doses, and the other elements and quantities are unchecked at this one. No measured shift was compared for P.", "limits": "There is no silicon channel, gate metal or fixed charge, and the layer was put at the interface by hand. The potentials have no explicit long-range electrostatics. PET-MAD's energies favour large dipoles more than r²SCAN's do, so it probably exaggerates differences between layers. The slab's free faces can set its gap. The melt's height is fixed by an assumed volume for each oxide, which the added thickness mostly repeats.", "note": "This is one small glass. Its step scatters from glass to glass by 0.6 to 1.2 V, depending on the layer, so only the mean of many is a prediction. A state's shares are as the DFT code divides it among the atoms, and another division would give other shares.", "zero_of_the_shifts": "The blank only adds HfO₂ to HfO₂, which should shift nothing, yet its vacuum step lies 0.41 ± 0.05 V from that of the stack with no layer, for an unknown cause. So the zero of these shifts is unsure by about that much, and those from the blank were mostly more negative than the measured ones.", "threshold_shift_of_all_cells_V": {"mean": -1.039, "standard_error": 0.156, "cells": 119, "mean_from_the_stack_with_no_layer": -0.634}, "r2SCAN": {"vacuum_step_hafnia_less_silica_eV": 0.052, "slab_gap_eV": 3.694, "highest_filled_state_shares": {"Si": 0.0, "O": 0.94, "Hf": 0.06, "P": 0.0}, "lowest_empty_state_shares": {"Si": 0.0, "O": 0.43, "Hf": 0.57, "P": 0.0}, "threshold_shift_V": -0.694, "largest_force_left_eV_per_angstrom": 0.096, "dopants": {"P": {"effective_coordination_number": 3.79, "oxygen_bond_angstrom": 1.532, "share_of_its_oxygens_on_Si": 0.15, "share_of_its_oxygens_on_Hf": 0.46}}, "Si_O_Si_bridges": 45, "oxygens_on_one_Si": 6, "O_O_bonds": 0}, "structure_from_the_learned_potentials": {"cell_angstrom": [10.5, 10.5, 33.0], "elements": "Si Si O O Si O Si O Si Si O O O O O O Si O O Si O O Si O O O O O Si O O O O Si O O Si Si O O Si O Si Si O O Si Si O O O O O O Si O O O O O O O Si O O Si O Si Si O O Si O O O O O O Hf O Hf O O O Hf O O O O O O O Hf O O Hf O O O Hf O Hf Hf Hf Hf O Hf O Hf Hf O Hf O O O O O Hf O O Hf Hf O O Hf Hf O O O O O O O O O Hf Hf O O O Hf O Hf Hf O O O P O O O O O O O P O O P O O O P P O O P O O O O O P O O P P O O P O O P P O O", "tags": "010100001110000111011110010011111110011000011100010101100011100111101110222111122111211111221222111121221221211221212112212121111211122211211112111111111111111111111111111111111111111111", "positions_angstrom": [[4.026, 0.804, 6.391], [7.685, 3.759, 12.123], [7.85, 9.579, 5.545], [7.696, 6.861, 10.005], [6.425, 9.243, 6.302], [7.815, 1.216, 8.758], [9.622, 6.257, 6.22], [5.628, 2.714, 9.038], [4.22, 7.634, 11.193], [1.761, 3.304, 10.336], [0.628, 5.642, 12.084], [0.784, 2.546, 5.7], [5.471, 4.987, 5.751], [0.204, 5.222, 5.52], [9.85, 6.064, 7.839], [5.005, 7.444, 9.738], [6.916, 2.064, 9.827], [2.449, 10.279, 10.124], [6.724, 6.075, 7.812], [6.266, 6.424, 9.347], [0.381, 4.15, 9.923], [3.284, 3.943, 10.276], [0.307, 4.131, 12.605], [9.876, 7.841, 5.873], [8.093, 5.905, 5.71], [4.292, 9.202, 11.594], [2.8, 4.302, 5.639], [1.184, 4.244, 7.712], [6.704, 6.743, 12.81], [6.448, 1.001, 10.984], [1.266, 6.45, 9.479], [1.92, 2.039, 9.394], [6.48, 2.832, 12.766], [4.635, 3.992, 9.344], [5.661, 5.06, 9.99], [3.598, 0.368, 7.924], [8.024, 10.09, 8.668], [1.059, 6.827, 11.054], [5.197, 6.9, 12.265], [4.524, 2.376, 6.235], [1.084, 0.961, 6.003], [5.212, 10.276, 5.918], [9.383, 9.387, 6.114], [8.546, 7.982, 10.858], [9.247, 3.688, 12.638], [4.166, 1.168, 12.124], [1.238, 4.073, 6.101], [2.177, 0.593, 8.713], [4.113, 4.438, 7.892], [6.28, 0.491, 13.746], [6.049, 7.687, 5.904], [2.606, 7.306, 11.377], [2.629, 0.649, 5.522], [8.286, 9.397, 10.109], [6.923, 0.189, 15.19], [6.734, 9.429, 7.905], [9.28, 9.691, 7.72], [1.032, 0.646, 7.591], [7.744, 3.265, 10.56], [1.334, 3.061, 11.89], [10.174, 7.757, 11.041], [10.432, 10.447, 5.421], [4.257, 4.004, 6.334], [7.11, 7.056, 16.941], [7.268, 5.283, 12.459], [3.237, 10.406, 11.573], [8.616, 0.015, 15.135], [0.467, 5.274, 8.732], [5.8, 1.37, 12.436], [7.773, 7.886, 12.307], [10.099, 0.477, 12.202], [6.55, 6.152, 6.218], [5.526, 9.795, 26.767], [7.992, 8.375, 25.424], [2.976, 9.918, 26.88], [7.042, 0.123, 21.067], [8.265, 7.926, 21.154], [0.35, 1.179, 24.944], [6.896, 3.837, 20.265], [10.499, 9.946, 26.923], [9.828, 1.372, 26.57], [2.763, 0.255, 18.095], [0.174, 8.233, 24.803], [4.282, 7.88, 18.538], [9.595, 4.709, 26.437], [2.009, 9.96, 23.078], [1.816, 0.027, 20.586], [7.1, 2.277, 23.319], [4.773, 6.571, 24.409], [0.248, 4.793, 24.79], [3.088, 6.576, 26.808], [8.016, 4.524, 25.253], [9.042, 4.823, 23.125], [0.591, 3.035, 26.716], [8.461, 6.401, 26.898], [6.748, 9.98, 25.197], [3.301, 3.053, 23.336], [2.92, 7.948, 20.977], [5.155, 8.98, 24.422], [3.138, 9.268, 19.275], [5.556, 1.319, 24.961], [4.052, 7.958, 22.973], [4.231, 8.258, 26.318], [1.921, 3.031, 25.191], [8.56, 6.623, 19.743], [2.744, 8.285, 24.904], [1.632, 9.981, 25.274], [0.338, 8.732, 21.753], [4.283, 1.072, 26.571], [5.142, 2.137, 23.113], [10.252, 6.41, 22.764], [9.653, 8.05, 26.475], [0.401, 6.461, 26.779], [4.757, 6.308, 21.918], [2.821, 4.823, 24.963], [4.837, 0.379, 22.248], [5.808, 1.762, 27.579], [4.136, 4.923, 23.221], [8.097, 9.975, 23.409], [8.678, 2.981, 27.279], [6.957, 6.35, 25.38], [1.214, 6.788, 21.414], [8.067, 0.891, 25.849], [8.209, 5.038, 21.315], [4.35, 4.959, 26.472], [4.859, 6.691, 19.941], [9.205, 8.192, 18.419], [8.088, 2.405, 20.624], [2.464, 6.471, 23.145], [3.507, 3.036, 26.641], [5.478, 8.615, 21.498], [1.238, 8.476, 18.589], [6.653, 1.216, 16.403], [5.579, 6.788, 26.754], [2.761, 1.167, 25.049], [1.714, 6.485, 25.209], [8.501, 1.401, 22.263], [5.414, 4.215, 24.753], [6.039, 4.314, 27.258], [5.408, 3.684, 21.738], [1.347, 1.37, 18.671], [7.802, 6.616, 23.596], [8.925, 8.201, 22.925], [6.868, 2.828, 26.339], [1.366, 1.814, 16.61], [10.442, 0.626, 22.072], [10.278, 0.003, 18.642], [9.376, 3.658, 17.868], [6.628, 6.947, 14.447], [6.582, 5.919, 19.568], [0.07, 9.309, 14.068], [2.204, 4.485, 16.182], [8.544, 4.616, 18.674], [0.864, 1.157, 14.311], [8.45, 2.83, 16.918], [9.578, 9.311, 15.26], [2.812, 2.65, 14.714], [10.441, 9.323, 16.514], [0.613, 0.109, 13.171], [6.501, 9.161, 15.62], [4.003, 4.956, 19.238], [9.591, 3.005, 22.936], [5.635, 10.131, 21.117], [10.411, 9.056, 18.187], [8.723, 8.027, 15.192], [4.822, 10.325, 19.843], [2.606, 4.427, 19.531], [2.175, 4.968, 20.884], [1.639, 5.099, 18.442], [0.82, 4.104, 14.181], [2.002, 10.146, 12.665], [6.221, 3.666, 15.926], [1.054, 10.133, 21.882], [10.452, 6.308, 20.027], [3.214, 5.013, 13.86], [1.137, 5.327, 16.976], [6.777, 2.755, 16.918], [0.954, 6.688, 16.52], [10.274, 4.506, 16.86], [2.329, 4.158, 14.619], [10.288, 2.781, 18.656], [6.39, 2.849, 18.383], [7.15, 7.732, 15.662], [2.12, 1.35, 15.366], [2.491, 2.93, 19.416], [3.048, 0.235, 15.311]]}, "structure_after_r2SCAN": {"cell_angstrom": [10.5, 10.5, 33.0], "elements": "Si Si O O Si O Si O Si Si O O O O O O Si O O Si O O Si O O O O O Si O O O O Si O O Si Si O O Si O Si Si O O Si Si O O O O O O Si O O O O O O O Si O O Si O Si Si O O Si O O O O O O Hf O Hf O O O Hf O O O O O O O Hf O O Hf O O O Hf O Hf Hf Hf Hf O Hf O Hf Hf O Hf O O O O O Hf O O Hf Hf O O Hf Hf O O O O O O O O O Hf Hf O O O Hf O Hf Hf O O O P O O O O O O O P O O P O O O P P O O P O O O O O P O O P P O O P O O P P O O", "tags": "010100001110000111011110010011111110011000011100010101100011100111101110222111122111211111221222111121221221211221212112212121111211122211211112111111111111111111111111111111111111111111", "positions_angstrom": [[4.026, 0.804, 6.391], [7.681, 3.778, 12.092], [7.85, 9.579, 5.545], [7.711, 6.86, 9.988], [6.425, 9.243, 6.302], [7.815, 1.216, 8.758], [9.622, 6.257, 6.22], [5.628, 2.714, 9.038], [4.239, 7.662, 11.166], [1.763, 3.31, 10.316], [0.636, 5.669, 12.03], [0.784, 2.546, 5.7], [5.471, 4.987, 5.751], [0.204, 5.222, 5.52], [9.85, 6.064, 7.839], [5.019, 7.455, 9.71], [6.925, 2.073, 9.814], [2.447, 10.244, 10.082], [6.724, 6.075, 7.812], [6.276, 6.426, 9.343], [0.369, 4.148, 9.908], [3.279, 3.956, 10.259], [0.301, 4.161, 12.549], [9.876, 7.841, 5.873], [8.093, 5.905, 5.71], [4.321, 9.232, 11.549], [2.8, 4.302, 5.639], [1.184, 4.244, 7.712], [6.718, 6.758, 12.786], [6.458, 0.999, 10.951], [1.292, 6.445, 9.452], [1.941, 2.039, 9.389], [6.469, 2.845, 12.703], [4.639, 3.994, 9.343], [5.662, 5.065, 9.983], [3.598, 0.368, 7.924], [8.024, 10.09, 8.668], [1.082, 6.855, 11.017], [5.216, 6.938, 12.239], [4.524, 2.376, 6.235], [1.084, 0.961, 6.003], [5.212, 10.276, 5.918], [9.383, 9.387, 6.114], [8.561, 7.986, 10.835], [9.245, 3.72, 12.596], [4.154, 1.212, 12.025], [1.238, 4.073, 6.101], [2.177, 0.593, 8.713], [4.113, 4.438, 7.892], [6.212, 0.478, 13.661], [6.049, 7.687, 5.904], [2.623, 7.343, 11.335], [2.629, 0.649, 5.522], [8.279, 9.402, 10.104], [6.937, 0.216, 15.071], [6.734, 9.429, 7.905], [9.28, 9.691, 7.72], [1.032, 0.646, 7.591], [7.755, 3.28, 10.528], [1.325, 3.075, 11.858], [10.19, 7.774, 10.984], [10.432, 10.447, 5.421], [4.257, 4.004, 6.334], [7.253, 7.094, 16.867], [7.265, 5.303, 12.406], [3.254, 10.422, 11.513], [8.606, 0.064, 14.87], [0.467, 5.274, 8.732], [5.778, 1.394, 12.376], [7.798, 7.892, 12.284], [10.177, 0.545, 11.899], [6.55, 6.152, 6.218], [5.58, 9.877, 26.377], [8.046, 8.458, 25.035], [3.03, 10.001, 26.49], [7.084, 0.205, 20.653], [8.31, 8.034, 20.792], [0.398, 1.265, 24.553], [6.889, 3.996, 19.93], [10.553, 10.029, 26.534], [9.882, 1.454, 26.181], [2.806, 0.448, 17.792], [0.219, 8.312, 24.408], [4.381, 8.044, 18.131], [9.649, 4.792, 26.048], [2.041, 10.051, 22.702], [1.882, 0.155, 20.245], [7.142, 2.381, 22.923], [4.799, 6.66, 24.046], [0.292, 4.876, 24.395], [3.141, 6.658, 26.418], [8.07, 4.606, 24.864], [9.093, 4.906, 22.748], [0.645, 3.117, 26.327], [8.515, 6.484, 26.508], [6.801, 10.062, 24.808], [3.328, 3.141, 22.95], [2.97, 8.029, 20.535], [5.22, 9.061, 24.026], [3.193, 9.382, 18.868], [5.61, 1.402, 24.572], [4.091, 8.053, 22.614], [4.285, 8.341, 25.929], [1.975, 3.113, 24.802], [8.592, 6.751, 19.368], [2.798, 8.368, 24.515], [1.686, 10.064, 24.884], [0.396, 8.827, 21.35], [4.337, 1.154, 26.181], [5.171, 2.239, 22.758], [10.309, 6.494, 22.372], [9.707, 8.133, 26.086], [0.455, 6.544, 26.39], [4.81, 6.432, 21.568], [2.875, 4.906, 24.574], [4.903, 0.475, 21.88], [5.862, 1.845, 27.189], [4.157, 5.021, 22.827], [8.14, 10.068, 23.012], [8.732, 3.064, 26.89], [7.011, 6.433, 24.991], [1.25, 6.875, 21.025], [8.12, 0.974, 25.46], [8.251, 5.144, 20.951], [4.404, 5.042, 26.083], [4.944, 6.92, 19.618], [9.242, 8.371, 18.1], [8.055, 2.525, 20.226], [2.502, 6.591, 22.758], [3.561, 3.118, 26.252], [5.486, 8.723, 21.058], [1.277, 8.629, 18.247], [6.725, 1.285, 16.244], [5.633, 6.87, 26.365], [2.815, 1.25, 24.66], [1.768, 6.568, 24.82], [8.524, 1.515, 21.85], [5.448, 4.285, 24.353], [6.093, 4.397, 26.869], [5.421, 3.806, 21.4], [1.416, 1.5, 18.506], [7.853, 6.709, 23.213], [8.975, 8.289, 22.564], [6.922, 2.911, 25.95], [1.236, 1.905, 16.411], [10.467, 0.712, 21.672], [10.308, 0.162, 18.379], [9.494, 3.732, 17.714], [6.646, 6.972, 14.414], [6.62, 6.062, 19.266], [0.014, 9.358, 13.78], [2.332, 4.573, 15.977], [8.58, 4.732, 18.356], [0.753, 1.226, 14.105], [8.628, 2.752, 16.853], [9.586, 9.382, 15.017], [2.786, 2.622, 14.565], [10.491, 9.496, 16.227], [0.6, 0.175, 12.955], [6.568, 9.192, 15.562], [4.107, 5.137, 18.96], [9.648, 3.104, 22.478], [5.669, 10.252, 20.718], [10.447, 9.232, 17.897], [8.766, 8.076, 15.042], [4.837, 10.488, 19.467], [2.733, 4.562, 19.237], [2.246, 5.039, 20.595], [1.764, 5.282, 18.177], [0.85, 4.154, 14.1], [2.014, 10.187, 12.577], [6.669, 3.72, 15.522], [1.084, 10.228, 21.515], [10.486, 6.416, 19.638], [3.278, 4.906, 13.596], [1.212, 5.41, 16.726], [6.974, 2.841, 16.648], [0.968, 6.734, 16.195], [10.395, 4.521, 16.659], [2.384, 4.147, 14.445], [10.426, 2.988, 18.609], [6.389, 3.07, 18.02], [7.23, 7.771, 15.59], [1.991, 1.375, 15.207], [2.654, 3.072, 19.056], [2.838, 0.197, 15.147]]}, "run_times": ["melt and quench of 2 cells with the learned potential PET-MAD, 64 runs (186 atoms): 3,452 to 8,199 s each on 4 vCPUs (AMD EPYC, Intel Xeon).", "r²SCAN relaxation, 126 runs (186 atoms): 158 to 898 s each on 16 vCPUs (AMD EPYC, Intel Xeon).", "HSE06 single point, 4 runs (186 atoms): 742 to 1,096 s each on 16 vCPUs (AMD EPYC)."]}